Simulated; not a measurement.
{"capacitor": "A film of wurtzite Al₀.₈₆B₀.₁₄N (0001), 8 cation planes thick, at the polar bulk's lattice, between Ru(0001) electrodes", "model": "It's a periodic stack at 0 K, which starts as one domain with abrupt, coherent interfaces, though the search may move their outermost anions. One slab of the electrode joins the film's top to the next image's bottom, which shorts the capacitor. The cell's area is 55.8 Å², each plane has 7 of the film's cations, and the electrodes are strained onto it. The alloy is one ordered arrangement, with the same composition in every layer, and its rarer cations in zigzag chains of neighbours across the film, so its gap can differ from a random alloy's. Unless a change is named, the film starts stoichiometric, in whole bilayers. Polarisation is counted from the flat, layered form's, so it points to the metal-polar face.", "method": "Plane-wave PAW DFT in VASP 6.6.1 at 520 eV, with 4 irreducible k-points, Gaussian smearing of 0.15 eV and no spin. For each face the learned potential PET-MAD proposed structures, from a basin-hopping search of the registry and the outermost atoms' places, at one orientation of the electrode. Where it found several low ones, they were ranked by three DFT steps each, in a film of 6 cation planes whose middle was held as in the bulk. The whole stack's atoms and its third cell vector were then relaxed in r²SCAN+rVV10, with PET-MAD proposing the steps. Every other method is a single point on that structure. A barrier is the distance from the Fermi level to the film's band edge, extrapolated to its outermost cations along the straight line of the electrostatic potential at its middle's atoms, whose slope is the field. In a polar (001) fluorite that line is fitted with a tail from each face, which falls to 31% a plane, so its field is the one that the middle would have without the faces' distortions. r²SCAN+rVV10's edges are those of a crystal that repeats the film's middle, on a Γ-centred mesh and without spin–orbit coupling. Each other method's edges are those, moved by its difference from r²SCAN+rVV10 in the bulk. r²SCAN+rVV10, PBEsol, LDA and RPBE, whose gaps are too small, are each self-consistent in the whole stack, as is TASK, whose gap is wider. The values with HSE06's edges keep r²SCAN+rVV10's potential and Fermi level in the stack. The polarisation is the Berry phase of the crystal that repeats the middle, and the displacement field adds the electrons' response to the film's field, by PBEsol's optical permittivity. A layer's offset is null where it lacks a fifth or more of the bulk's anions. A contact is a pair within 1.2 times the sum of its covalent radii, and isn't a bond where anions lie between two metals.", "known_errors": "These ideal interfaces miss our marks against measured ones, which are rough, oxidised and full of defects. Our 52 barriers with HSE06's edges are a mean of 0.6 eV (28%) off, counting three that we couldn't calculate as wholly wrong, and their changes between electrodes 0.47 eV (94%), with 71% of signs right. In GaN the Fermi level always came out too near the valence band, by up to 1.2 eV. In our own tests, HSE06 in the whole stack differed from its edges alone by a mean of 0.15 eV, and by up to 0.7 (25%). An electrode twice as thick moved two stacks' barriers by up to 0.07 eV (3%), and Quantum ESPRESSO matched VASP's PBEsol barriers to a mean of 0.01 eV (under 1%). The barriers' changes on switching also miss our mark. Eight are a mean of 0.7 eV (130%) from measured ones, which is worse than guessing no change. SrRuO₃'s screening length on BaTiO₃ is 2.1 and 3.4 times two measured ones. An electrode twice as thick moved two stacks' changes by 0.05 eV (14 and 10%). Faces of nearly the same energy can have very different barriers, and the search can miss a lower one. Between HfO₂, Hf₀.₅Zr₀.₅O₂ and ZrO₂ on one electrode, beyond the usual shift between those films, 30% of the barriers differed by over 0.25 eV (14% of their mean), and the worst by 2.5 eV, which can reverse the change on switching. So such a difference may come from the face that was found, and not from the film or electrode.", "numerical_checks": "The relaxation took 4 DFT points, and left a largest force of 0.028 eV/Å. A single point with spin ended with no moment over 0.05 µB. A finer k-mesh moves PBEsol's barriers by up to 0.009 eV (0.2% of its gap), and the voltage across the film from 0.633 to 0.626 V (by 1%).", "doubts": ["Some of these results are doubtful; see the notes after them."], "the_film's_bulk": {"lattice": "stress-free", "atoms_in_its_cell": 28, "that_cell's_r²SCAN+rVV10_edges_A": [8.015, 8.035, 4.827], "angles_deg": [90.0, 90.0, 120.0], "gaps_eV": {"r²SCAN+rVV10": 5.15, "PBEsol": 4.47, "LDA": 4.57, "RPBE": 4.58, "TASK": 6.17, "HSE06": 5.92}, "the_polar_phase's_r²SCAN+rVV10_polarisation_across_the_film_uC_per_cm2": 138.1, "its_PBEsol_optical_permittivity": 4.79}, "the_electrodes": {"crystal": "hcp Ru", "face": "Ru(0001)", "r²SCAN+rVV10_bulk_a_b_c_A": [2.699, 2.699, 4.255], "principal_strains_to_fit_the_film_percent": [-0.8, -1.0], "atomic_planes": 6, "atoms_in_its_first_plane": {"Ru": 9}}, "on_switching": {"about": "The downward state is the upward one inverted. Each polarity has its own lowest interfaces, so these include any change in their bonding or registry, which a real electrode may not follow. The effective screening length is ε₀ times the barrier's change over the displacement field's, and is negative where that bonding outweighs the imperfect screening.", "either_electrode": {"electron_barrier_with_the_polarisation_pointing_away_less_towards_it_eV": {"r²SCAN+rVV10": -0.65, "PBEsol": -0.63, "LDA": -0.61, "RPBE": -0.63, "TASK": -0.68, "the_methods_agree_in_sign": "yes", "PBEsol_on_a_finer_k-mesh": -0.63}, "r²SCAN+rVV10_effective_screening_length_A": -0.02}}, "polarised_upwards": {"outcome": "It stays polar, with 102% of the bulk's polarisation across its middle.", "between_the_outermost_cation_planes_A": 16.96, "barriers_at_the_bottom_and_top_eV": {"HSE06's edges on r²SCAN+rVV10's line-up": {"for_electrons": [3.04, 3.68], "for_holes": [2.91, 2.26]}, "r²SCAN+rVV10": {"for_electrons": [2.92, 3.56], "for_holes": [2.26, 1.61]}, "PBEsol": {"for_electrons": [2.45, 3.08], "for_holes": [2.04, 1.41]}, "LDA": {"for_electrons": [2.55, 3.16], "for_holes": [2.04, 1.43]}, "RPBE": {"for_electrons": [2.52, 3.15], "for_holes": [2.08, 1.45]}, "TASK": {"for_electrons": [3.68, 4.36], "for_holes": [2.51, 1.83]}, "PBEsol_on_a_finer_k-mesh": {"for_electrons": [2.45, 3.07], "for_holes": [2.04, 1.42]}}, "upward_field_in_the_film_MV_per_cm": {"r²SCAN+rVV10": 3.8, "PBEsol": 3.7, "LDA": 3.6, "RPBE": 3.7, "TASK": 4.0}, "r²SCAN+rVV10_in_the_middle": {"upward_polarisation_of_its_structure_at_no_field_uC_per_cm2": 140.2, "upward_displacement_field_uC_per_cm2": 141.8, "strain_across_the_film_percent": 0.2}, "r²SCAN+rVV10_cation_planes_from_the_bottom": {"height_A": [0.0, 2.41, 4.82, 7.24, 9.66, 12.08, 14.5, 16.96], "cations'_offset_above_their_layer's_anions_A": [0.59, 0.57, 0.57, 0.57, 0.57, 0.57, 0.57, 0.6], "that_offset_in_the_bulk_A": [0.56, 0.56, 0.56, 0.56, 0.56, 0.56, 0.56, 0.56], "states_at_the_Fermi_level_per_eV_and_cation": [0.0089, 0.00081, 8.6e-05, 1.9e-05, 7.3e-05, 0.0006, 0.005, 0.019], "cations'_mean_Bader_charge_e": [2.36, 2.36, 2.36, 2.36, 2.36, 2.36, 2.36, 2.24]}, "r²SCAN+rVV10_interfaces": {"bottom": {"outermost_cations_to_the_electrode's_first_plane_A": 2.62, "that_plane's_buckling_A": 0.23, "outermost_non-metals'_heights_beyond_those_cations_A": {"N": [0.38, 0.49, 0.5, 0.55, 0.59, 0.59, 1.02]}, "contacts_from_the_film_to_the_electrode": [{"pair": "N–Ru", "per_nm2": 17.9, "shortest_and_mean_A": [2.14, 2.25]}, {"pair": "Al–Ru", "per_nm2": 19.7, "shortest_and_mean_A": [2.76, 2.91]}], "this_face_has_reacted": "The electrode took 1 of the film's N in each cell, against 7 of its cations in a plane.", "Bader_charge_of_the_electrode's_nearer_half_e_per_nm2": 3.04, "outermost_non-metals'_mean_Bader_charges_e": {"N": -2.06}, "search": "PET-MAD relaxed 192 structures, and DFT tried 4. In J/m² over the chosen one they had 0.00, 0.02, 0.09, 0.14 in r²SCAN+rVV10, roughly, and 0.00, 0.09, 0.10, 0.21 on PET-MAD."}, "top": {"outermost_cations_to_the_electrode's_first_plane_A": 2.52, "that_plane's_buckling_A": 0.06, "outermost_non-metals'_heights_beyond_those_cations_A": {"N": [-0.86, -0.62, -0.62, -0.56, -0.55, -0.55, -0.49]}, "contacts_from_the_film_to_the_electrode": [{"pair": "Al–Ru", "per_nm2": 32.3, "shortest_and_mean_A": [2.62, 2.92]}], "Bader_charge_of_the_electrode's_nearer_half_e_per_nm2": -5.48, "outermost_non-metals'_mean_Bader_charges_e": {"N": -2.36}, "search": "PET-MAD relaxed 192 structures, and DFT tried 3. In J/m² over the chosen one they had 0.00, 0.00, 0.30 in r²SCAN+rVV10, roughly, and -0.14, 0.00, 0.13 on PET-MAD."}}, "r²SCAN+rVV10_structure": {"formula": "N56B8Al48Ru54", "cell_A": [[8.015, 0.0, 0.0], [-4.021, 6.956, 0.0], [-0.366, -2.578, 32.682]], "only_these_atoms_are_printed": "those from 0.7 Å inside the outermost cations' planes to 3.7 Å outside", "atoms_x_y_z_A": "Ru 2.03 1.28 -2.69; Ru 4.65 1.44 -2.66; Ru -0.51 6.02 -2.66; Ru 2.05 5.94 -2.65; Ru 3.42 3.68 -2.65; Ru 0.78 3.58 -2.61; Ru -1.90 3.75 -2.59; Ru -0.70 1.34 -2.57; Ru -3.30 6.05 -2.46; N 3.36 5.07 -1.02; N 0.45 6.21 -0.59; N 4.02 2.13 -0.59; N 1.47 0.22 -0.55; N 1.14 3.22 -0.50; N -1.77 4.17 -0.49; N 7.09 1.08 -0.38; Al 1.68 4.91 -0.10; Al 4.50 3.86 -0.10; Al 5.24 0.85 -0.02; Al 2.28 1.86 -0.01; Al -0.57 2.89 0.00; Al -1.29 5.89 0.01; B 0.20 0.35 0.21; N -1.36 6.10 16.34; N 2.20 1.70 16.34; B 1.69 0.29 16.39; N 5.21 0.93 16.40; N -0.58 3.00 16.41; N 4.49 3.91 16.41; N 1.70 4.95 16.47; Al 3.47 5.39 17.01; Al 6.97 1.28 17.02; Al -1.81 4.31 17.07; Al 1.18 3.21 17.07; Al 0.46 6.28 17.07; Al 3.97 2.19 17.07; Ru 1.67 4.94 19.45; Ru 7.03 0.30 19.46; Ru 4.37 4.95 19.48; Ru 3.01 2.62 19.48; Ru -1.00 4.94 19.49; Ru 5.69 2.63 19.50; Ru 1.69 0.31 19.50; Ru 0.34 2.61 19.50; Ru 4.35 0.32 19.50"}}, "notes_on_the_results": {"doubts": ["In this stack, the bottom face reacted in the search and isn't abrupt, as the electrode took 1 of the film's N in each cell, against 7 of its cations in a plane."]}, "run_times": ["r²SCAN+rVV10 relaxation of the film's bulk crystal in VASP (28 atoms): 6,604 s on 32 vCPUs (AMD EPYC).", "r²SCAN+rVV10, PBEsol, LDA, RPBE, TASK band edges of the film's bulk crystal in VASP (28 atoms): 261 s on 32 vCPUs (Intel Xeon).", "HSE06 band edges of the film's bulk crystal in VASP (28 atoms): 4,354 s on 32 vCPUs (AMD EPYC).", "r²SCAN+rVV10 Berry phases and PBEsol optical permittivity of the film's bulk crystal in VASP (28 atoms): 1,156 s on 32 vCPUs (AMD EPYC).", "r²SCAN+rVV10 relaxation of an electrode's bulk crystal in VASP (2 atoms): 217 s on 16 vCPUs (AMD EPYC).", "search for an interface's structure with the learned potential PET-MAD, 2 runs (110 atoms): 456 to 604 s each on 32 vCPUs (AMD EPYC).", "first relaxation of a capacitor with the learned potential PET-MAD, 7 runs (138 to 166 atoms): 21 to 32 s each on 8 vCPUs (AMD EPYC).", "r²SCAN+rVV10 relaxation of a capacitor in VASP, with steps from PET-MAD, 7 runs (138 to 166 atoms): 1,622 to 2,512 s each on 32 vCPUs (AMD EPYC, Intel Xeon).", "r²SCAN+rVV10 single point of a capacitor in VASP, with Bader charges by critic2 (166 atoms): 763 s on 32 vCPUs (AMD EPYC).", "PBEsol, LDA, RPBE single points of a capacitor in VASP (166 atoms): 1,271 s on 32 vCPUs (AMD EPYC).", "PBEsol single point of a capacitor in VASP (166 atoms): 931 s on 32 vCPUs (AMD EPYC).", "r²SCAN+rVV10 single point of a capacitor with spin in VASP (166 atoms): 2,429 s on 32 vCPUs (AMD EPYC).", "TASK single point of a capacitor in VASP (166 atoms): 1,253 s on 32 vCPUs (Intel Xeon).", "r²SCAN+rVV10 band edges and Berry phase of a crystal that repeats the film's middle in VASP (28 atoms): 193 s on 32 vCPUs (AMD EPYC)."]}